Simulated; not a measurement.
{"formula": "VMnCoRu", "space_group": "F-43m", "property": "optical response and colour of a metal", "method": {"name": "r²SCAN", "program": "dft", "known_error": "In our tests on 21 metals, its reflectance near 633 nm missed the measured one by 4 percentage points in the median, but by 19 to 28 in copper, TiN and AuAl₂, and in an earlier test by 38 in VN."}, "notes": ["The spectrum is that of independent particles, without local fields or spin–orbit coupling. The free electrons' damping isn't calculated, but taken as 0.1 eV. The transitions between bands are smeared by 0.1 eV, and their lifetimes, which would smooth peaks and dips, are left out.", "A reflectance is a flat surface's at normal incidence, and the colour is that of its mirror reflection in daylight. They and ε are means over polarisations. The film is free-standing and has that mean ε, and the sunlight is AM1.5G. The sphere is far smaller than the wavelength, and a value for a range is a mean over photon energy.", "These are the figures of the magnetic order that is given, and can change much with that order. The plasma energy and colour can be far off if the moments are false.", "The lowest plasmon is taken as the first energy at which ε₁ rises through zero with an ε₂ under 2, or under 5 if that zero is sharp. The strongest peak of energy loss can lie far higher. Over 8 eV ε₁ often grazes zero, so the plasmon can be many eV wide, and another zero could have counted. Its energy hasn't been tested against measurement.", "The remaining notes are on the crystal's structure and ground state.", "r²SCAN puts the magnetic metals Cr, Fe and Co too low in energy beside many of their compounds, so one that has been made can seem unstable, most of all where that element is among its competing phases.", "r²SCAN can give a metal moments that are too large, or that the real one lacks, and can choose the wrong order."], "structure": {"cell": {"a": 5.888}, "sites": [["V", "4a", 0, 0, 0], ["Mn", "4b", 0.5, 0.5, 0.5], ["Co", "4c", 0.25, 0.25, 0.25], ["Ru", "4d", 0.75, 0.75, 0.75]], "relaxed_in": "r²SCAN", "starting_structure": "a calculated one from the Alexandria database"}, "values": {"unscreened_plasma_energy_of_free_electrons_eV": 2.5, "lowest_plasmon_eV": 9.86, "interband_onset_eV": null, "reflectance_percent": {"450 nm": 68, "550 nm": 68, "633 nm": 61, "650 nm": 60}, "permittivity_at_633_nm": {"ε1": 22, "ε2": 41}, "interband_ε2": {"0.5 eV": 66, "0.75 eV": 49, "1 eV": 44, "1.25 eV": 34, "1.5 eV": 38, "2 eV": 45, "3 eV": 24, "5 eV": 8.7}, "colour_CIELAB": {"L*": 85, "a*": -3, "b*": -1, "C*": 3}, "sunlight_absorbed_by_an_opaque_piece_percent": 37, "daylight_through_a_10_nm_film_percent": 7, "absorption_of_a_small_sphere_in_water_um2_per_um3": {"400 to 700 nm": 6.9, "700 to 1350 nm": 2.5}, "mean_interband_ε2_from_800_to_2500_nm": 44}, "ground_state": {"method": "r²SCAN", "program": "dft", "energy_above_hull_meV_per_atom": 52, "magnetic_order": "ferromagnetic"}, "notes_on_the_results": {"notes": ["The mean ε₁ first rises through zero at 0.23 eV, but with an ε₂ of 95 that is too damped to count as a plasmon. The lowest zero that is sharp, or has little loss, is the plasmon at 9.86 eV.", "Up to 8 eV, the mean ε₂ of the transitions between bands has local peaks of 67 at 0.5 eV and 56 at 2.2 eV. It is already over 1 at 0.3 eV, the lowest energy that is looked at, so no onset is given. A clear window, in which it stays under 1 just above the plasmon, is looked for only where the plasmon lies under 5 eV.", "The absorption of a small sphere of it in water has no strong, clear peak between 0.5 and 5 eV, but rises to 50 μm² per μm³ by 5 eV. The sphere's plasmon needs ε₁ near −3.5 and a small ε₂."]}, "run_times": {"this_property": ["r²SCAN single point with independent-particle optics (4 atoms, 16×16×16 k-mesh, 71 bands, k·p interpolation between the k-points, spin-polarised): 1.7 min on 4 vCPUs (AMD EPYC)."]}}